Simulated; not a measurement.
{"formula": "Zn2Ni3O8", "space_group": "P6_3mc", "property": "refractive index and optical absorption", "method": {"name": "r²SCAN+U by independent particles, moved to HSE06's gap, without excitons, local fields, phonons or spin–orbit coupling", "program": "dft"}, "notes": ["The onsets share the error of HSE06's gap. In our tests on eight compounds of Cr, Fe, Co or Ni without moments, HSE06's gap was always wider than the measured one, by 0.5 to 2.3 eV, about as much as it lay above plain r²SCAN's.", "The remaining notes are on the crystal's structure and ground state.", "In a compound of low-spin Fe, Co or Ni without moments, the gap in r²SCAN+U can be too wide as well as too narrow."], "caution": "Some of these results are doubtful; see the notes after them.", "structure": {"cell": {"a": 5.658, "c": 9.08}, "sites": [["Zn", "2b", "1/3", "2/3", 0], ["Zn", "2b", "1/3", "2/3", 0.384], ["Ni", "6c", 0.1647, 0.8353, 0.6728], ["O", "2a", 0, 0, 0.0706], ["O", "2b", "1/3", "2/3", 0.7782], ["O", "6c", 0.1554, 0.8446, 0.2786], ["O", "6c", 0.4813, 0.5187, 0.5554]], "relaxed_in": "r²SCAN+U (U = 2.4 eV on Ni)", "starting_structure": "a calculated one from the Alexandria database"}, "values": {"refractive_index_at_long_wavelengths": 2.88, "electronic_permittivity": 8.32, "refractive_index_at_589_nm": 3.6, "refractive_index_at_589_nm_by_polarisation": {"across c": 3.72, "along c": 3.33}, "birefringence_at_long_wavelengths": 0.214, "birefringence_at_589_nm": 0.395, "abbe_number": null, "onset_of_direct_absorption_at_1_per_μm_eV": 2.1, "onset_above_band_gap_eV": 0.27, "onset_of_direct_absorption_at_10_per_μm_eV": 2.29, "direct_absorption_at_589_nm_per_μm": 1.1, "efficiency_of_an_ideal_solar_cell_0.5_μm_thick_by_direct_absorption_percent": 17.8}, "ground_state": {"method": "r²SCAN+U", "program": "dft", "energy_above_hull_meV_per_atom": 104, "magnetic_order": "none"}, "notes_on_the_results": {"notes": ["The shift to HSE06's gap, of 1.21 eV, is probably set by d or f levels. It would then be false for the other transitions, and this spectrum far from the real one.", "Every transition is moved up by 1.21 eV, which makes the least direct gap 1.97 eV, as in HSE06. The band gap in HSE06 is 1.84 eV, and without phonons nothing is absorbed between the two.", "The transition across r²SCAN+U's least direct gap, at M, is forbidden or nearly so: its Kane energy 2|p|²/m is under 0.01 eV. The first transition at that point whose mean Kane energy is 1 eV or more lies 1.37 eV higher.", "The polarisations' onsets lie close together: their spread, from where one reaches 1 per μm to where all do, is 0.07 eV.", "Up to 9 eV, the mean ε₂, smoothed by 0.1 eV, has peaks of 13 at 4.0 eV and 2.3 at 8.4 eV.", "Light of 589 nm lies above the direct gap, so the index there is the real part of a complex one, which we haven't tested and which can change fast with the wavelength. The mean index rises by 0.3738 from 656 to 486 nm, for an Abbe number of 7.0, which doesn't count, since the crystal absorbs at or near those wavelengths.", "Sunlight (AM1.5G) offers 18.6 mA/cm² above the band gap of 1.84 eV, of which a film 500 nm thick on a mirror, with no reflection at its front, absorbs 12.6 by direct transitions. With only the radiative loss of a perfect absorber with that gap, a film's efficiency would be 17.8%. That is as uncertain as the absorption near the edge.", "The shift exceeds the gap that it corrects, so the strength of the absorption near the edge is uncertain.", "If this gap lies between the filled and the empty d levels of Ni, HSE06 may overstate it, since in pyrite it sets such levels over 1 eV farther apart than GW does (Zhang and Jiang, 2021, Front. Chem. 9, 747972). The onsets would then be too high, and the index too low.", "The remaining notes are on the crystal's structure and ground state.", "Another structure of this formula, one from the Materials Project in space group C2/m, lies 22 meV per atom below the crystal."], "on_the_method": {"known_error": "In our test on pyrite, in which so large a shift was set by d levels, this method put the edge of absorption over 1 eV too high."}}, "run_times": {"this_property": ["HSE06 single point with band energies (26 atoms, 75 k-points, bands at 5 k-points): 85 s on 16 vCPUs (AMD EPYC).", "r²SCAN+U single point with independent-particle optics (26 atoms, 196 k-points, 219 bands, k·p interpolation between the k-points): 2.8 min on 4 vCPUs (AMD EPYC).", "r²SCAN+U single point with independent-particle optics (26 atoms, 196 k-points, 1 k-point for the optics, 62 empty bands): 92 s on 4 vCPUs (AMD EPYC).", "Together these used 40 vCPU-minutes."]}}